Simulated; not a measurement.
{"fragment": "O", "formula": "O", "face": "CoSi(100)", "about": "Part of a network of reactions for the thermal atomic layer deposition of CoSi on itself. The slab was cut from the crystal at rev-vdW-DF2's lattice (a = 4.419 Å), and is 7.5 Å thick, with its lowest 50% of atoms held and Co and Si outermost. In rev-vdW-DF2 it had the lowest surface energy, by only 1 to 3%, of 29 endings of 6 low-index faces that aren't polar, each in its smallest cell, at chemical potentials midway between those of the film's equilibria with its two neighbouring solids. In rev-vdW-DF2's tests of this slab with Cl, CO and an adatom, a finer k-mesh than the energies' moved an energy of adsorption by up to 0.008 eV (0.5%), a wider cell (where the site was the same) by 0.005 eV (0.3%), and more held layers by 0.01 eV (0.7%), where the percentages are of those energies' mean size. The clean slab has no moment in rev-vdW-DF2, but r²SCAN+rVV10 has a magnetic state that is 20 meV an atom lower, which isn't used.", "method": "Plane-wave PAW DFT. rev-vdW-DF2 made the structures and vibrations, from starts that learned potentials proposed, and r²SCAN+rVV10, optB88-vdW and RPBE are single points on those structures. optB88-vdW is close kin to rev-vdW-DF2, so their agreement shows little, and RPBE has no dispersion, so it binds large fragments too weakly. A star marks what is adsorbed. Each fragment is alone in its cell on a clean face, where a film that grows is crowded and rough. Energies are electronic, with no zero-point energy unless they say so. The slab is Co48Si48, with its lowest 48 atoms held, in a cell of 1.17 nm² by 22.5 Å, with a dipole correction. Its k-mesh is 2×2 shifted for structures and 3×3 for energies, which are extrapolated from a Gaussian smearing of 0.2 eV. Each energy had a search for lower electronic states. rev-vdW-DF2's also tested for a magnet, and the other methods have spin only where it found one. Free molecules and solids were relaxed in rev-vdW-DF2 too, in cells and meshes of their own, and each method has one cutoff for them and the slab. Atoms count as bonded within 1.22 times the sum of their covalent radii plus 0.1 Å, and hollows of different stacking aren't told apart. Wavenumbers are with the slab held still, so by the reduced mass the stretch of a bond to one of its atoms is too low, by up to about half where that atom is much the lighter.", "search": "The learned potential PET-MAD relaxed 32 starts, which were made by docking it at random sites. Another learned potential relaxed 48 more starts. DFT relaxed 5 of the proposed structures.", "known_errors": ["Against 9 binding energies of H, O and small molecules on Ru, Rh and Ir, derived from measurements, the mean absolute error was 0.33 eV (29% of the mean size) in rev-vdW-DF2, 0.49 (43%) in r²SCAN+rVV10, 0.33 (29%) in optB88-vdW and 0.29 (25%) in RPBE. In rev-vdW-DF2, all of them were too strong. RPBE's error is mostly that of NH₃ and two alkanes, which it binds too weakly or not at all. In rev-vdW-DF2, 7 differences between them of over 0.2 eV (0.61 on average) were 25% off, and 100% had the right sign. So rev-vdW-DF2 missed our pass mark (0.2 eV and 25%, with differences under 50% off and 85% right in sign). Trends between faces are barely tested. No measured case had a halogen, a precursor or a large ligand, or was on Mo or a compound.", "A random 75 early fragments were searched again, about three times as hard and from another seed. In rev-vdW-DF2 that found a state over 0.1 eV lower (3% of a mean formation energy) in 6 of them, by at most 0.8 eV. The larger ones among them had had about 50 to 65 starts on PET-MAD, where later ones have 112."], "formation_energy_eV": {"reaction": "H2O(g) → O* + H2(g)", "rev-vdW-DF2": -0.44, "r²SCAN+rVV10": -0.46, "optB88-vdW": -0.57, "RPBE": -0.04, "range": "0.53 eV, 140% of their mean size (0.13 eV without RPBE)", "signs": "agree"}, "in_rev-vdW-DF2": {"bonded": "O to 1 Co and 2 Si", "bonds_to_the_slab_Å": {"O1–Si(s)": [1.75, 1.84], "O1–Co(s)": [1.97]}, "bader_charge_e": -1.49, "work_function_eV": {"clean": 4.79, "with_it": 4.9}, "d_band_centre_of_the_bonded_atoms_when_clean_eV": -1.05, "largest_move_of_a_slab_atom_Å": 0.31, "wavenumbers_cm-1": "312 382 539", "poses_and_their_eV_above_it_on_the_structures_mesh": [["O to 1 Co and 2 Si", 0.0], ["O to 1 Co and 1 Si", 0.07], ["O to 1 Co and 1 Si", 0.17], ["O to 1 Co and 2 Si", 0.26]], "structure_Å": "O1 0.00 0.00 1.00; Si(s) -1.24 -0.11 -0.34; Si(s) 1.29 -0.68 0.03; Co(s) 0.26 1.68 0.00"}, "run_times": ["a search for a fragment's poses with the learned potential PET-MAD (97 atoms): 81 s on 16 vCPUs (AMD EPYC).", "relaxations with a learned potential, and not DFT (97 atoms): 3 s on one shared H100.", "rev-vdW-DF2 relaxation of a slab, 6 runs (96 to 97 atoms): 26 to 105 s each on 16 vCPUs (AMD EPYC).", "rev-vdW-DF2 single point on a slab, with a search for lower electronic states, 4 runs (96 to 97 atoms): 20 to 833 s each on 16 vCPUs (AMD EPYC).", "r²SCAN+rVV10 single point on a slab, with a search for lower electronic states, 2 runs (96 to 97 atoms): 140 to 222 s each on 16 vCPUs (AMD EPYC).", "optB88-vdW single point on a slab, with a search for lower electronic states, 2 runs (96 to 97 atoms): 38 to 74 s each on 16 vCPUs (AMD EPYC).", "RPBE single point on a slab, with a search for lower electronic states, 2 runs (96 to 97 atoms): 33 to 55 s each on 16 vCPUs (AMD EPYC).", "rev-vdW-DF2 force constants of an adsorbate by finite differences in the DFT code (97 atoms): 141 s on 16 vCPUs (AMD EPYC)."]}